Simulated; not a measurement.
{"what": "The passage of one O₂ molecule from the gas through graphene with a 16-atom hole (four rings, fused as in pyrene) whose 10 rim atoms are replaced by O.", "series": ["Gases through graphene with a 16-atom hole (four rings, fused as in pyrene) whose 10 rim atoms are replaced by O (the gas changes)", "O₂ through openings in graphene (the opening changes)"], "method": "Plane-wave PAW DFT in VASP 6.6.1, with Gaussian smearing of 0.05 eV, and a correction of the energy for the cell's dipole. Structures, and every value that names no other method, are from r²SCAN+rVV10 on a shifted 2×2 k-mesh, at its own lattice constant. Structures, paths and vibrations are on quicker settings (450 eV, coarser grids and softer datasets), and the values under energies are single points at 500 eV. At each minimum and top the next lower total moment was tried too. So was the next higher, if the free guest and the empty sheet have that much, if moments were opposed, or if the gap for turning a spin was under 1.2 eV. Where a low-lying state had two or more unpaired electrons on separate atoms, one start with those opposed was tried as well. The values of HSE06+D3(BJ), rev-vdW-DF2, RPBE+D3(0) are single points at those structures, from r²SCAN+rVV10's lowest spin state and any of another total within 0.4 eV, and not their own minima or saddles. D3 is added by the library dftd3, with no three-body term. Each value under energies includes the change that r²SCAN+rVV10 gave on a shifted 4×4 k-mesh. The periodic cell is neutral, with one guest, and the sheet free-standing, with no substrate or field. Spin is collinear, with no spin–orbit coupling. Energies are static, with no zero-point or thermal terms, except where they say so.", "search": "The learned potential PET-MAD-S 1.6 proposed the structures. It relaxed the gas from 36 random places and turns within the sheet, each at a fixed height and within 4.1 Å of the defect's middle, and from ten above it. From 4 of the lowest of those in which the gas and the sheet stayed whole, it pulled the gas out to both sides, which gave 4 whole ways through. r²SCAN+rVV10 followed the lowest from end to end, by our own optimiser: each image was relaxed across the path, with a spring to its proposed place, and the saddles of any highest humps were then converged with no spring. A saddle's order was tested only in the gas's own vibrations. Minima were relaxed in r²SCAN+rVV10 with every atom free and the cell fixed. No way was tried on which the gas comes out in pieces or changes atoms with the sheet, and reactions weren't searched for, so a lower route or minimum may exist.", "lab_check": "This kind missed four of its five marks against measurements, in r²SCAN+rVV10, one of them only for want of two rates. The barriers out of bilayer silica's cage for Ar, Kr and Xe are 1% under, 11% over and 22% over those that we infer from release temperatures on Ru (Zhong et al., Adv. Funct. Mater. 29, 1806583), so their rise from Ar to Xe is 57% too steep. Ten wells on graphene are 19% deeper in all than values scaled from graphite's, and neon's twice as deep. Three wells' heights are within 4%. Of twelve measured limits on rates through perfect sheets, ten are met, and for two we have no rate. We found no measured barrier for a known vacancy, boundary or hole, so those are unchecked.", "known_errors": "The search can miss a lower path or minimum. Eight random cases were searched again, harder and from another seed: seven gave the same within 2 meV, and one a top 16% higher. In cells 1.8 times as large, three cases on graphene and h-BN had tops and wells within 7%. The other functionals are at the main one's lattice constant, so part of their spread is strain. In graphene and h-BN, RPBE gains about 0.8 eV for each Å by which the sheet's bonds lengthen in all, which can be most of a low barrier, and rev-vdW-DF2 a third of that. On the chalcogenides that turns the relaxations' noise into up to 0.01 eV, or all of helium's well. ", "definitions": "Energies count from the free, relaxed gas and the empty sheet, unless they say otherwise. The path runs from above the sheet to below it. A height is that of the gas's centre of mass over the sheet's middle plane, as that lies about the opening. A well is a minimum in which the gas is whole, and none of its atoms lies within 1.2 times their covalent radii's sum of one of the sheet's. A minimum that fails that test counts as bonded, but for a noble gas's. The energy that is simply called the well's is that of the lowest before the path's first hump, or where the faces are alike, of any deeper one after its last, whose mirror image would come first. One within the opening is any between the first and last humps, and can lie outside the sheet. The contacts are the shortest, and the tightest for the atoms' covalent radii, and needn't be whole shells. An element's widening is the mean move, away from the gas and within the sheet's plane, of its atom that is nearest to the gas and any up to 0.3 Å further. A tilt is the angle of the molecule's axis from the upward normal.", "doubts": ["Some of these results are doubtful; see the notes after them."], "empty_sheet": {"cell": "C102O10", "lattice_constant_A": 2.456, "faces_are_alike": true, "widest_straight_channel_radius_to_the_nuclei_A": 3.94, "buckling_A": 0.0, "cell_moment_muB": 0, "about": "This is the lowest form that was found from starts near the plain cut. One whose atoms have hopped to other sites could be lower.", "largest_move_as_the_opening_relaxed_A": 0.09}, "free_gas": {"bonds_A": ["O–O 1.223"], "moment_muB": {"r²SCAN+rVV10": 2.0, "HSE06+D3(BJ)": 2.0, "rev-vdW-DF2": 2.0, "RPBE+D3(0)": 2.0}}, "outcome": "In r²SCAN+rVV10 the path's images show no hump of over 0.02 eV, so no saddle was climbed. The search met a minimum in which the gas has bonded to the sheet, 0.50 eV under the free gas in r²SCAN+rVV10, which includes any change in the sheet's own form. The barrier to that wasn't calculated.", "energies": {"bonded_minimum_over_the_free_gas_eV": {"r²SCAN+rVV10": -0.5, "HSE06+D3(BJ)": -0.31, "rev-vdW-DF2": -0.63, "RPBE+D3(0)": -0.19}}, "well": {"height_A": 0.26, "from_the_axis_A": 0.56, "tilt_degrees": 90, "own_bonds_A": ["O–O 1.225"], "closest_contacts_A": ["O to O 3.17", "O to O 3.19", "O to O 3.47", "O to O 3.50"], "bader_charge_e": -0.01, "largest_move_of_a_sheet_atom_A": 0.0, "cell_moment_muB": {"r²SCAN+rVV10": 2.0, "HSE06+D3(BJ)": 2.0, "rev-vdW-DF2": 1.96, "RPBE+D3(0)": 1.96}}, "bonded_minimum": {"height_A": 1.61, "from_the_axis_A": 4.2, "tilt_degrees": 89, "own_bonds_A": ["O–O 1.496"], "closest_contacts_A": ["O to C 1.43", "O to C 1.48"], "bader_charge_e": -1.04, "largest_move_of_a_sheet_atom_A": 0.53, "cell_moment_muB": 0}, "path": {"about": "In r²SCAN+rVV10 on the quicker settings and the coarser mesh, with the smearing's entropy. Here energies count from the first image, in which the gas is already near the sheet, at about -0.03 eV from the free gas. The images include the saddles that were climbed. The others are only roughly relaxed, on springs, and can lie a few per cent over those. Of two humps that mirror each other only one was climbed.", "images_height_A": [3.37, 2.85, 2.33, 1.81, 1.3, 0.78, 0.26, -0.26, -0.78, -1.3, -1.81, -2.33, -2.85, -3.37], "images_eV": [0.0, -0.01, -0.02, -0.03, -0.04, -0.05, -0.05, -0.05, -0.05, -0.04, -0.03, -0.02, -0.01, 0.0], "images_tilt_degrees": [90, 90, 90, 89, 90, 90, 90, 90, 90, 90, 90, 90, 90, 90], "images_cell_moment_muB": [2.0, 2.0, 2.0, 2.0, 2.0, 2.0, 2.0, 2.0, 2.0, 2.0, 2.0, 2.0, 2.0, 2.0]}, "structures": {"about": "Cartesian positions in Å, from r²SCAN+rVV10, of the guest and then of 30 of the sheet's atoms about its way.", "cell": [[19.648, 0.0, 0.0], [-9.824, 17.016, 0.0], [0.0, 0.0, 14.0]], "empty": ["C -3.02 4.57 0.00", "O -1.75 3.91 0.00", "O 1.75 -3.91 0.00", "C 3.02 -4.57 0.00", "C -0.61 4.66 0.00", "O 0.53 3.90 0.00", "C -0.61 6.02 0.00", "C 4.23 -3.85 0.00", "O 4.25 -2.45 0.00", "O 4.26 0.44 0.00", "C 5.47 -0.33 0.00", "O 3.11 2.41 0.00", "C 4.34 1.80 0.00", "C 1.81 4.55 0.00", "C 3.03 3.84 0.00", "C 1.84 5.99 0.00", "C 5.45 -1.74 0.00", "C 5.52 2.48 0.00", "C 4.27 4.59 0.00", "C -5.47 0.33 0.00", "O -4.26 -0.44 0.00", "C -5.45 1.74 0.00", "C -3.03 -3.84 0.00", "C -1.81 -4.55 0.00", "C -4.34 -1.80 0.00", "O -3.11 -2.41 0.00", "O -4.25 2.45 0.00", "C -4.23 3.85 0.00", "O -0.53 -3.90 0.00", "C 0.61 -4.66 0.00"], "well": ["O -0.17 0.80 0.26", "O -0.81 -0.24 0.26", "C -3.02 4.57 0.00", "O -1.75 3.91 0.00", "O 1.75 -3.91 0.00", "C 3.02 -4.57 0.00", "C -0.61 4.66 0.00", "O 0.53 3.90 0.00", "C -0.61 6.02 0.00", "C 4.23 -3.85 0.00", "O 4.25 -2.45 0.00", "O 4.26 0.44 0.00", "C 5.47 -0.33 0.00", "O 3.11 2.41 0.00", "C 4.34 1.80 0.00", "C 1.81 4.55 0.00", "C 3.03 3.84 0.00", "C 1.84 5.99 0.00", "C 5.45 -1.74 0.00", "C 5.52 2.48 0.00", "C 4.27 4.59 0.00", "C -5.47 0.33 0.00", "O -4.26 -0.44 0.00", "C -5.45 1.74 0.00", "C -3.03 -3.84 0.00", "C -1.81 -4.55 0.00", "C -4.34 -1.80 0.00", "O -3.11 -2.41 0.00", "O -4.25 2.45 0.00", "C -4.23 3.85 0.00", "O -0.53 -3.90 0.00", "C 0.61 -4.66 0.00"], "bonded_minimum": ["O 3.73 1.88 1.58", "O 2.97 3.17 1.61", "C -3.02 4.58 0.01", "O -1.75 3.93 0.03", "O 1.75 -3.91 -0.03", "C 3.02 -4.57 -0.03", "C -0.61 4.65 0.03", "O 0.51 3.93 0.05", "C -0.61 6.04 0.01", "C 4.23 -3.84 -0.03", "O 4.25 -2.45 -0.04", "O 4.27 0.40 -0.07", "C 5.46 -0.32 -0.01", "O 3.22 2.47 -0.52", "C 4.22 1.80 0.24", "C 1.80 4.56 0.03", "C 3.03 3.73 0.24", "C 1.84 5.97 0.01", "C 5.46 -1.74 -0.02", "C 5.54 2.49 0.10", "C 4.27 4.59 0.10", "C -5.47 0.33 0.00", "O -4.26 -0.44 0.00", "C -5.45 1.74 0.01", "C -3.04 -3.85 -0.01", "C -1.81 -4.55 -0.01", "C -4.34 -1.80 -0.01", "O -3.12 -2.42 -0.01", "O -4.25 2.46 0.01", "C -4.23 3.85 0.01", "O -0.54 -3.91 -0.02", "C 0.61 -4.66 -0.02"]}, "notes_on_the_results": {"doubts": ["1 of the proposed minima didn't relax in DFT, and could be lower."]}, "run_times": ["r²SCAN+rVV10 relaxations of the perfect sheet's unit in VASP, at eight lattice constants (2 atoms): 292 s on 8 vCPUs (AMD EPYC).", "starting structures, relaxed by the learned potential PET-MAD-S 1.6, 2 runs (112 atoms): 82 to 288 s each on 4 vCPUs (AMD EPYC).", "r²SCAN+rVV10 relaxation in VASP, with any trials of other spin states, 7 runs (112 to 114 atoms): 4,028 to 26,491 s each on 16 vCPUs (AMD EPYC).", "r²SCAN+rVV10 relaxation in VASP, with any trials of other spin states (2 atoms): 500 s on 8 vCPUs (AMD EPYC).", "a search for resting places and paths, by the learned potential PET-MAD-S 1.6 (114 atoms): 1,214 s on 8 vCPUs (AMD EPYC).", "r²SCAN+rVV10 relaxation of one image across its path, in VASP, 14 runs (114 atoms): 2,840 to 22,568 s each on 16 vCPUs (AMD EPYC, Intel Xeon).", "single points in VASP, with no result as it passed its time limit: 54,004 s on 16 vCPUs (AMD EPYC).", "single points in VASP, with any trials of other spin states, by r²SCAN+rVV10, rev-vdW-DF2, RPBE+D3(0) (114 atoms): 48,302 s on 32 vCPUs (Intel Xeon).", "single points in VASP, with any trials of other spin states, by r²SCAN+rVV10, HSE06+D3(BJ), 2 runs (112 to 114 atoms): 8,677 to 23,497 s each on 32 vCPUs (AMD EPYC, Intel Xeon).", "single points in VASP, with any trials of other spin states, by r²SCAN+rVV10, rev-vdW-DF2, RPBE+D3(0), 3 runs (2 to 114 atoms): 1,254 to 45,623 s each on 16 vCPUs (AMD EPYC).", "a hybrid's single point in VASP, with no result as it passed its time limit: 54,004 s on 32 vCPUs (AMD EPYC).", "single points in VASP, with any trials of other spin states, by r²SCAN+rVV10, HSE06+D3(BJ) (114 atoms): 38,965 s on 60 vCPUs (Intel Xeon).", "the guest's vibrations by finite differences, in r²SCAN+rVV10, in VASP (2 atoms): 1,235 s on 8 vCPUs (AMD EPYC).", "single points of the free guest in VASP, with no result as it ran out of memory: 470 s on 8 vCPUs (Intel Xeon).", "single points in VASP, with any trials of other spin states, by r²SCAN+rVV10, HSE06+D3(BJ) (2 atoms): 566 s on 8 vCPUs (Intel Xeon).", "single points in VASP, with any trials of other spin states, by r²SCAN+rVV10 (2 atoms): 155 s on 8 vCPUs (AMD EPYC)."]}